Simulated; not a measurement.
{"material": "amorphous SiO₂/largely crystalline HfO₂ with an oxide layer of 75% Tc and 25% Zr", "family": "dipole layers between amorphous silica and largely crystalline hafnia", "design": {"dopant": "Tc", "codopant": "Zr", "share": 25}, "added_cations_1e14_per_cm2": {"Tc": 5.44, "Zr": 1.81}, "method": "Learned potentials made this structure. NEP89 quenched the two films, and PET-MAD relaxed them, and then, with every mass set to 25 u, melted the middle of the stack at 5000 K, held it at 3200 K for 4.5 ps, cooled it to 1400 K in 9 ps and then to 100 K, and relaxed it. r²SCAN at 500 eV (PAW, Γ point, dipole correction) then relaxed it for up to 12 steps, towards 0.12 eV/Å. Atoms tagged 0 stayed where the potentials put them, and those tagged 2 moved as one body. The undoped stacks' and crystalline oxides' values were calculated beforehand in the DFT code, with the same PAW files. A threshold shift is the vacuum step of a blank, which is the same stack with a layer of HfO₂, less this stack's. In trials with Tc alone, no chain of bonds joined the silica to the hafnia in 8 of 11 cells. The shift of such a cell is that of two separate faces with the oxide between them, and not of a bonded gate stack.", "check_against_measurements": "This method missed its check: for six elements, differences between mean shifts were 0.32 V off, where 0.25 was allowed and predicting no change gives 0.44. That supports a large change's direction, and not its size. The other quantities are unchecked. No measured shift was compared for Tc. No measured shift was compared for Zr.", "limits": "There is no silicon channel, gate metal or fixed charge, and the layer was put at the interface by hand. The potentials have no explicit long-range electrostatics. PET-MAD's energies favour large dipoles more than r²SCAN's do, so it probably exaggerates differences between layers. The slab's free faces can set its gap. The melt's height is fixed by an assumed volume for each oxide, which the added thickness mostly repeats.", "note": "This is one small glass. Its step scatters from glass to glass by 0.6 to 1.2 V, depending on the layer, so only the mean of many is a prediction. A state's shares are as the DFT code divides it among the atoms, and another division would give other shares.", "zero_of_the_shifts": "The blank only adds HfO₂ to HfO₂, which should shift nothing, yet its vacuum step lies 0.26 ± 0.05 V from that of the stack with no layer, for an unknown cause. So the zero of these shifts is unsure by about that much, and those from the blank were mostly more negative than the measured ones. This layer's mean shift is negative from the blank and positive from the stack with no layer, so the calculation doesn't show which way it moves a threshold.", "r2SCAN": {"vacuum_step_hafnia_less_silica_eV": -1.022, "slab_gap_eV": 2.205, "highest_filled_state_shares": {"O": 0.95, "Si": 0.0, "Hf": 0.04, "Zr": 0.0, "Tc": 0.0}, "lowest_empty_state_shares": {"O": 0.49, "Si": 0.01, "Hf": 0.0, "Zr": 0.01, "Tc": 0.49}, "threshold_shift_V": 0.288, "largest_force_left_eV_per_angstrom": 0.103, "dopants": {"Tc": {"effective_coordination_number": 3.85, "oxygen_bond_angstrom": 1.718, "share_of_its_oxygens_on_Si": 0.08, "share_of_its_oxygens_on_Hf": 0.12}, "Zr": {"effective_coordination_number": 6.59, "oxygen_bond_angstrom": 2.142, "share_of_its_oxygens_on_Si": 0.0, "share_of_its_oxygens_on_Hf": 0.5}}, "Si_O_Si_bridges": 47, "oxygens_on_one_Si": 2, "O_O_bonds": 0}, "structure_from_the_learned_potentials": {"cell_angstrom": [10.5, 10.5, 32.0], "elements": "O O Si O O O O O O O Si O O O Si Si O O Si Si O O Si Si O O Si O Si Si O Si Si Si Si Si O Si Si O Si O Si O O O O O Si O O O O O O Si O O O O O O O Si O O Si O O O O O O Hf Hf Hf O O O Hf O O O O O Hf O O O Hf Hf Hf O O O Hf O O O O O Hf O O O O O O O Hf O O O O Hf O Hf O O Hf Hf O O O Hf O O O O O Hf O Hf Hf Hf Hf O Hf O O O Hf O Hf Zr Tc O O O O Tc O Tc O O O O O O O O O O O O O O O O O O Tc Tc O O Tc Zr", "tags": "101000101101001011110110100000111000111111111010111100001000001000010111221122212111221111121222212112122121221211111212211122222221111211122221111111111111111111111111111111111", "positions_angstrom": [[8.629, 8.933, 10.244], [10.096, 2.97, 6.302], [1.405, 9.622, 11.381], [10.276, 7.886, 8.425], [8.275, 9.634, 7.781], [0.673, 5.413, 7.543], [7.896, 3.98, 10.691], [6.567, 9.819, 5.636], [1.313, 6.508, 10.016], [8.33, 10.49, 19.145], [7.968, 6.648, 6.65], [6.132, 6.345, 13.059], [10.433, 0.871, 7.846], [6.603, 4.826, 8.642], [6.795, 7.443, 12.048], [10.237, 1.318, 6.291], [4.248, 4.442, 13.308], [1.131, 0.556, 12.096], [10.168, 1.23, 12.336], [1.436, 5.066, 10.711], [8.426, 7.992, 5.795], [3.383, 2.639, 11.473], [4.912, 5.54, 12.342], [3.906, 7.888, 8.2], [3.885, 6.684, 11.776], [9.047, 0.356, 5.667], [1.273, 0.52, 8.677], [5.052, 3.951, 6.821], [8.095, 9.594, 6.168], [8.754, 8.41, 8.733], [5.418, 4.708, 11.034], [4.126, 8.214, 11.277], [3.083, 2.77, 9.868], [2.573, 0.771, 6.137], [4.541, 2.48, 7.272], [5.128, 10.182, 6.302], [2.881, 9.12, 11.798], [1.088, 2.26, 14.799], [9.149, 9.04, 11.783], [8.145, 8.099, 12.631], [6.78, 5.049, 10.229], [5.639, 8.58, 11.785], [2.981, 3.622, 12.722], [2.413, 4.24, 9.69], [1.997, 4.797, 12.198], [2.347, 10.496, 7.573], [10.339, 1.936, 13.802], [4.578, 6.407, 8.052], [9.4, 3.565, 10.318], [9.755, 2.176, 11.085], [7.137, 6.578, 10.696], [10.395, 4.654, 10.913], [7.896, 7.128, 8.22], [5.435, 1.147, 6.984], [3.135, 2.264, 6.476], [9.962, 4.317, 7.264], [9.049, 0.055, 12.362], [4.354, 2.448, 8.878], [2.32, 7.533, 7.962], [6.473, 6.124, 6.293], [8.878, 5.3, 6.54], [1.109, 0.936, 5.456], [4.142, 8.427, 9.686], [0.96, 6.769, 8.437], [9.624, 3.639, 8.71], [4.681, 8.892, 7.187], [5.628, 5.337, 7.444], [1.868, 1.793, 9.449], [3.78, 10.468, 5.378], [0.218, 8.613, 11.877], [2.323, 2.819, 13.94], [1.148, 9.856, 9.792], [5.667, 5.711, 24.612], [6.922, 2.209, 26.193], [8.538, 3.975, 20.886], [5.951, 2.167, 22.469], [8.39, 5.713, 24.798], [5.668, 2.21, 24.611], [5.63, 0.46, 26.568], [3.194, 7.51, 21.33], [5.628, 7.466, 26.568], [2.172, 6.554, 16.175], [0.606, 3.287, 15.964], [9.908, 6.966, 16.657], [0.375, 3.962, 26.56], [9.507, 7.461, 25.086], [9.785, 7.449, 22.94], [9.777, 9.228, 21.068], [2.178, 5.68, 20.972], [3.203, 0.409, 21.386], [8.536, 0.421, 21.254], [6.924, 9.208, 26.193], [4.648, 1.95, 20.886], [3.143, 2.212, 24.807], [5.671, 9.206, 24.61], [9.505, 3.961, 25.085], [0.376, 0.461, 26.56], [7.081, 7.471, 22.764], [8.392, 9.21, 24.799], [7.061, 3.952, 22.377], [3.822, 1.794, 17.744], [4.254, 7.464, 25.098], [7.312, 9.248, 17.044], [8.072, 7.459, 26.616], [2.817, 3.961, 26.62], [1.783, 7.448, 22.746], [5.629, 3.964, 26.568], [4.498, 7.466, 22.97], [8.07, 3.961, 26.612], [1.667, 9.21, 26.193], [9.763, 3.954, 22.888], [0.375, 7.461, 26.56], [10.422, 9.493, 17.582], [2.05, 9.236, 20.951], [5.982, 5.763, 22.516], [1.786, 0.476, 22.796], [0.625, 2.25, 22.477], [0.418, 5.705, 24.604], [9.712, 5.702, 21.008], [1.668, 5.709, 26.192], [6.924, 5.711, 26.193], [9.203, 1.802, 17.316], [7.211, 5.952, 20.761], [5.744, 0.186, 18.778], [9.506, 0.462, 25.087], [3.14, 9.214, 24.807], [2.816, 0.462, 26.622], [3.141, 5.713, 24.806], [0.415, 2.209, 24.605], [8.072, 0.46, 26.615], [4.256, 0.462, 25.099], [9.777, 0.468, 22.947], [8.567, 7.506, 21.27], [0.66, 9.217, 22.513], [5.895, 9.198, 22.496], [4.257, 3.964, 25.096], [7.064, 0.466, 22.719], [3.249, 3.943, 21.184], [6.094, 7.901, 18.982], [0.417, 9.206, 24.605], [8.388, 2.21, 24.799], [1.669, 2.211, 26.192], [2.815, 7.461, 26.621], [0.65, 5.65, 22.47], [5.785, 2.423, 19.124], [3.149, 0.553, 16.759], [3.868, 4.453, 16.399], [4.388, 0.012, 15.78], [7.241, 9.187, 20.921], [4.529, 3.937, 22.808], [6.976, 9.426, 18.671], [6.342, 2.666, 17.03], [6.965, 4.176, 16.358], [3.891, 6.454, 18.412], [8.681, 7.764, 19.084], [6.662, 4.165, 14.722], [4.688, 5.978, 20.972], [6.29, 5.625, 17.094], [1.793, 3.941, 22.718], [4.492, 9.217, 21.064], [1.085, 1.87, 18.361], [2.146, 2.202, 20.953], [8.645, 4.26, 16.515], [7.162, 1.997, 20.676], [4.512, 0.482, 22.974], [9.78, 3.869, 18.959], [4.522, 3.998, 19.382], [7.093, 4.031, 19.212], [2.735, 9.788, 17.772], [9.682, 2.194, 21.011], [1.724, 0.985, 15.642], [10.422, 2.877, 17.694], [2.882, 5.509, 17.282], [1.037, 7.32, 18.87], [1.679, 4.566, 18.081], [10.17, 7.891, 18.037], [5.809, 5.728, 19.206]]}, "structure_after_r2SCAN": {"cell_angstrom": [10.5, 10.5, 32.0], "elements": "O O Si O O O O O O O Si O O O Si Si O O Si Si O O Si Si O O Si O Si Si O Si Si Si Si Si O Si Si O Si O Si O O O O O Si O O O O O O Si O O O O O O O Si O O Si O O O O O O Hf Hf Hf O O O Hf O O O O O Hf O O O Hf Hf Hf O O O Hf O O O O O Hf O O O O O O O Hf O O O O Hf O Hf O O Hf Hf O O O Hf O O O O O Hf O Hf Hf Hf Hf O Hf O O O Hf O Hf Zr Tc O O O O Tc O Tc O O O O O O O O O O O O O O O O O O Tc Tc O O Tc Zr", "tags": "101000101101001011110110100000111000111111111010111100001000001000010111221122212111221111121222212112122121221211111212211122222221111211122221111111111111111111111111111111111", "positions_angstrom": [[8.593, 8.894, 10.244], [10.096, 2.97, 6.302], [1.371, 9.583, 11.37], [10.276, 7.886, 8.425], [8.275, 9.634, 7.781], [0.673, 5.413, 7.543], [7.879, 3.957, 10.69], [6.567, 9.819, 5.636], [1.276, 6.487, 10.017], [8.025, 10.301, 18.916], [7.968, 6.648, 6.65], [6.089, 6.292, 13.064], [10.433, 0.871, 7.846], [6.603, 4.826, 8.642], [6.757, 7.398, 12.068], [10.237, 1.318, 6.291], [4.184, 4.417, 13.298], [1.067, 0.512, 12.082], [10.089, 1.181, 12.241], [1.412, 5.042, 10.705], [8.426, 7.992, 5.795], [3.358, 2.614, 11.466], [4.873, 5.497, 12.334], [3.906, 7.888, 8.2], [3.865, 6.646, 11.739], [9.047, 0.356, 5.667], [1.273, 0.52, 8.677], [5.052, 3.951, 6.821], [8.095, 9.594, 6.168], [8.754, 8.41, 8.733], [5.393, 4.659, 11.032], [4.102, 8.186, 11.277], [3.079, 2.764, 9.864], [2.573, 0.771, 6.137], [4.541, 2.48, 7.272], [5.128, 10.182, 6.302], [2.847, 9.082, 11.792], [0.946, 2.194, 14.662], [9.114, 8.979, 11.779], [8.119, 8.039, 12.636], [6.755, 5.017, 10.236], [5.607, 8.542, 11.813], [2.93, 3.586, 12.713], [2.409, 4.236, 9.687], [1.963, 4.774, 12.192], [2.347, 10.496, 7.573], [10.202, 1.966, 13.656], [4.578, 6.407, 8.052], [9.374, 3.535, 10.3], [9.709, 2.096, 10.966], [7.098, 6.545, 10.709], [10.381, 4.598, 10.921], [7.896, 7.128, 8.22], [5.435, 1.147, 6.984], [3.135, 2.264, 6.476], [9.962, 4.317, 7.264], [8.985, 0.002, 12.312], [4.354, 2.448, 8.878], [2.32, 7.533, 7.962], [6.473, 6.124, 6.293], [8.878, 5.3, 6.54], [1.109, 0.936, 5.456], [4.14, 8.424, 9.688], [0.96, 6.769, 8.437], [9.624, 3.639, 8.71], [4.681, 8.892, 7.187], [5.628, 5.337, 7.444], [1.863, 1.794, 9.441], [3.78, 10.468, 5.378], [0.185, 8.567, 11.853], [2.234, 2.76, 13.894], [1.142, 9.845, 9.78], [5.338, 5.514, 24.381], [6.593, 2.012, 25.962], [8.199, 3.778, 20.674], [5.616, 1.963, 22.243], [8.062, 5.516, 24.567], [5.339, 2.013, 24.38], [5.301, 0.263, 26.337], [2.862, 7.314, 21.106], [5.3, 7.269, 26.336], [1.855, 6.352, 15.941], [0.423, 3.168, 15.847], [9.563, 6.58, 16.477], [0.046, 3.765, 26.328], [9.178, 7.264, 24.855], [9.459, 7.247, 22.702], [9.438, 9.03, 20.854], [1.845, 5.488, 20.747], [2.865, 0.213, 21.169], [8.205, 0.226, 21.023], [6.596, 9.011, 25.962], [4.31, 1.751, 20.661], [2.814, 2.015, 24.576], [5.342, 9.009, 24.378], [9.176, 3.764, 24.854], [0.047, 0.264, 26.329], [6.755, 7.279, 22.535], [8.063, 9.013, 24.568], [6.726, 3.752, 22.152], [3.553, 1.541, 17.524], [3.926, 7.267, 24.866], [7.0, 9.053, 16.819], [7.743, 7.262, 26.385], [2.488, 3.764, 26.388], [1.459, 7.254, 22.521], [5.3, 3.767, 26.337], [4.173, 7.256, 22.736], [7.741, 3.764, 26.38], [1.338, 9.013, 25.962], [9.436, 3.764, 22.659], [0.046, 7.264, 26.329], [10.064, 9.188, 17.145], [1.713, 9.043, 20.732], [5.647, 5.57, 22.284], [1.46, 0.28, 22.579], [0.296, 2.056, 22.251], [0.089, 5.508, 24.372], [9.379, 5.504, 20.773], [1.34, 5.512, 25.961], [6.595, 5.514, 25.962], [9.005, 1.559, 17.065], [6.882, 5.753, 20.541], [5.434, -0.035, 18.572], [9.177, 0.265, 24.856], [2.811, 9.017, 24.576], [2.487, 0.265, 26.391], [2.812, 5.516, 24.575], [0.086, 2.012, 24.374], [7.743, 0.263, 26.384], [3.927, 0.265, 24.867], [9.453, 0.275, 22.713], [8.233, 7.307, 21.036], [0.329, 9.023, 22.283], [5.568, 8.998, 22.263], [3.928, 3.767, 24.865], [6.737, 0.258, 22.487], [2.913, 3.748, 20.955], [5.784, 7.682, 18.731], [0.088, 9.01, 24.374], [8.059, 2.014, 24.568], [1.34, 2.014, 25.96], [2.486, 7.264, 26.389], [0.321, 5.46, 22.236], [5.463, 2.215, 18.913], [2.899, 0.314, 16.518], [3.537, 4.233, 16.19], [4.107, -0.204, 15.49], [6.903, 8.978, 20.667], [4.199, 3.744, 22.573], [6.676, 9.221, 18.445], [6.081, 2.413, 16.826], [6.726, 3.906, 16.145], [3.602, 6.252, 18.154], [8.374, 7.585, 18.84], [6.477, 3.853, 14.5], [4.36, 5.779, 20.731], [6.01, 5.351, 16.847], [1.465, 3.753, 22.487], [4.16, 9.018, 20.844], [0.852, 1.679, 18.2], [1.807, 2.01, 20.745], [8.4, 3.99, 16.344], [6.825, 1.793, 20.457], [4.185, 0.288, 22.744], [9.489, 3.647, 18.746], [4.206, 3.79, 19.15], [6.774, 3.832, 18.996], [2.445, 9.52, 17.469], [9.34, 2.0, 20.795], [1.488, 0.829, 15.434], [10.179, 2.66, 17.511], [2.565, 5.313, 17.055], [0.728, 7.161, 18.613], [1.381, 4.409, 17.921], [9.842, 7.634, 17.756], [5.501, 5.536, 18.97]]}, "run_times": ["melt and quench of 2 cells with the learned potential PET-MAD, 64 runs (177 atoms): 2,389 to 5,946 s each on 4 vCPUs (AMD EPYC, Intel Xeon).", "r²SCAN relaxation, 128 runs (177 atoms): 175 to 1,146 s each on 16 vCPUs (AMD EPYC, Intel Xeon).", "HSE06 single point, 2 runs (177 atoms): 829 to 1,433 s each on 16 vCPUs (AMD EPYC, Intel Xeon)."]}